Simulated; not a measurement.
{"formula": "WPt2", "space_group": "Immm", "property": "optical response and colour of a metal", "method": {"name": "r²SCAN", "program": "dft", "known_error": "In our tests on 21 metals, its reflectance near 633 nm missed the measured one by 4 percentage points in the median, but by 19 to 28 in copper, TiN and AuAl₂, and in an earlier test by 38 in VN."}, "notes": ["The spectrum is that of independent particles, without local fields or spin–orbit coupling. The free electrons' damping isn't calculated, but taken as 0.1 eV. The transitions between bands are smeared by 0.1 eV, and their lifetimes, which would smooth peaks and dips, are left out.", "A reflectance is a flat surface's at normal incidence, and the colour is that of its mirror reflection in daylight. They and ε are means over polarisations. The film is free-standing and has that mean ε, and the sunlight is AM1.5G. The sphere is far smaller than the wavelength, and a value for a range is a mean over photon energy. The dip is the lowest clear local minimum from 390 to 750 nm, and its place is only rough.", "The lowest plasmon is taken as the first energy at which ε₁ rises through zero with an ε₂ under 2, or under 5 if that zero is sharp."], "values": {"unscreened_plasma_energy_of_free_electrons_eV": 6.08, "least_unscreened_plasma_energy_over_polarisations_eV": 3.95, "polarisation_of_plasmon_and_onset": "along a", "lowest_plasmon_eV": null, "interband_onset_eV": null, "reflectance_percent": {"450 nm": 57, "550 nm": 54, "633 nm": 55, "650 nm": 57}, "permittivity_at_633_nm": {"ε1": 8.0, "ε2": 26}, "dip_in_reflectance": {"wavelength_nm": 580, "reflectance_percent": 53}, "interband_ε2": {"0.5 eV": 24, "0.75 eV": 23, "1 eV": 28, "1.25 eV": 34, "1.5 eV": 29, "2 eV": 25, "3 eV": 31, "5 eV": 11}, "colour_CIELAB": {"L*": 79, "a*": 0, "b*": -3, "C*": 3}, "sunlight_absorbed_by_an_opaque_piece_percent": 39, "daylight_through_a_10_nm_film_percent": 15, "width_of_hyperbolic_range_eV": 0.18, "absorption_of_a_small_sphere_in_water_um2_per_um3": {"400 to 700 nm": 8.3, "700 to 1350 nm": 3.2}, "mean_interband_ε2_from_800_to_2500_nm": 28}, "structure": {"cell": {"a": 2.773, "b": 3.954, "c": 8.3}, "sites": [["W", "2a", 0, 0, 0], ["Pt", "4i", 0, 0, 0.3369]], "relaxed_in": "r²SCAN", "starting_structure": "a calculated one from the Materials Project"}, "ground_state": {"method": "r²SCAN", "program": "dft", "energy_above_hull_meV_per_atom": 0, "magnetic_order": "none"}, "notes_on_the_results": {"notes": ["The free electrons' plasma energy is 6.08 eV (8.3 along a, 5.2 along b and 3.9 along c). The plasmon is given for light polarised along a, where the crystal conducts best. That polarisation's ε₁ first rises through zero at 2.07 eV, but with an ε₂ of 18 that is too damped to count as a plasmon. That polarisation has no plasmon up to 24 eV.", "Up to 8 eV, the mean ε₂ of the transitions between bands has local peaks of 34 at 1.3 eV and 33 at 3.1 eV. For light polarised along a, the ε₂ of the transitions between bands is already over 1 at 0.3 eV, the lowest energy that is looked at, so no onset is given.", "At 633 nm, by axis, ε is −3.4 + 18i along a, 7.5 + 23i along b and 20 + 36i along c. Depending on the polarisation, it reflects 56% along a, 52% along b and 58% along c, a contrast of 6 points.", "The absorption of a small sphere of it in water has no strong, clear peak between 0.5 and 5 eV, but rises to 46 μm² per μm³ by 5 eV. The sphere's plasmon needs ε₁ near −3.5 and a small ε₂.", "From 0.76 eV to 0.94 eV the crystal is hyperbolic: ε₁ is negative for one polarisation and positive for another, and in both larger in size than ε₂. The loss matters least at 0.84 eV, where ε is −58 + 44i along a, −1.5 + 32i along b and 24 + 17i along c. Its lower end is set by the positive ε₁, where ε is 16 + 17i along c. Its upper end is set by the negative ε₁, where ε is −43 + 44i along a."]}, "run_times": {"this_property": ["r²SCAN single point with independent-particle optics (3 atoms, 1,280 k-points, 30 empty bands): 8.1 min on 4 vCPUs (AMD EPYC)."]}}